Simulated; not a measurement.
{"material": "rutile TiO₂, as a (001) film clamped to the lattice of RuO₂", "wanted": "its permittivity, soft modes and gap, as a capacitor's dielectric", "series": ["rutile TiO₂, as a (hkl) film clamped to the lattice of RuO₂: the film's plane changes", "rutile TiO₂, as a (001) film strained towards the lattice of RuO₂: the share of the misfit changes", "rutile TiO₂, as a (001) film clamped to the lattice of an electrode: the electrode changes"], "method": "Plane-wave PAW DFT in VASP 6.6.1 (a patched build, r10), at 0 K and without spin, in a neutral periodic cell, Ti₈O₁₆. It has a cutoff of 600 eV, mostly the GW potentials, a correction for Pulay stress, and 16 k-points, moved a quarter of a step off Γ. The learned potential PET-MAD searched for distortions from 33 shaken starts, and PBEsol relaxed its lowest minimum. Each functional relaxed the atoms and the lattice itself, and went on downhill wherever a vibration at Γ was unstable, alone or with a strain, whose stiffness was taken from the learned potential. So only distortions with this cell's period were tried. The film is a bulk cell with no surfaces, which can stretch and shear out of its plane. Its strain is counted from the stress-free cell's lattice in the same functional, made tetragonal at its own volume, and is positive in tension. The electrode gives only its lattice, which is relaxed in that functional without spin. The misfit is between the two crystals' lattices, each averaged to its ideal phase's symmetry. Force constants are by central differences: along all 69 directions in PBEsol, and along the soft and polar ones (13 in r²SCAN+rVV10 and 13 in the LDA) in the others, with PBEsol's between the rest. Optical permittivities and Born charges are by perturbation theory, which VASP doesn't have for meta-GGAs. So each permittivity that is labelled r²SCAN+rVV10 has that functional's structure and forces, but PBEsol's optical part and Born charges on that structure. For fields of 1 MV/cm, the atoms are relaxed at fixed strain under the field's forces on their zero-field Born charges, with the symmetry that the field leaves. Gaps are on a finer mesh through Γ. A hybrid's is for the r²SCAN+rVV10 structure, as PBEsol's gap there plus the hybrid's change from it on a coarse mesh. The dielectric-dependent hybrid is PBE0 with its share of exact exchange set to 1 over PBEsol's mean optical permittivity there.", "definitions": "Permittivities are relative and at fixed strain, for one domain with classical ions at 0 K, and have no part from moving walls, hopping defects or carriers. a, b and c are the conventional axes of the ideal rutile structure, as this cell deforms them. Where it shears them, values along a, b and c are along the three perpendicular directions that lie nearest to them. A mean is a third of the trace. A numerical range is for every force constant being 0.1 eV/Å² stiffer or softer, and a permittivity is given as over a value where a direction that carries a dipole is too flat to resolve. The permittivity between two fields is the change in electric displacement over the change in field, each applied to the relaxed cell. An axis's soft mode is the lowest transverse vibration that gives at least a tenth of the ions' permittivity along it, or else the one that gives most. Where several give about a tenth, a slight change in the forces can change which that is. Even with no strain, a film's plane can split equal vibrations, and so their share. A negative frequency is an imaginary one. A polar distortion is one that allows a polarisation which the ions on their ideal sites wouldn't, and may be only a dopant's off-centring. Shifts are from the nearest ideal sites, less the anions' mean shift. Their polarisation has no part from the electrons, and includes that of the atoms that move around a dopant or vacancy, which isn't ferroelectricity. Space groups hold within 0.012 Å, and coordinations are Hoppe's effective ones. A cell's framework is the bonds of the cations on Ti's sites, up to 1.3 times each one's mean length. The cell counts as its phase while it keeps most of the ideal framework's bonds, gains few others, and keeps roughly its shape, so it may be tilted, distorted, or rebuilt around a dopant.", "known_errors": ["Against measurements, where the first method is judged by marks that were set beforehand. In these checks alone, a cell with any polar distortion counts as having a 1/ε of 0, since none of the measured crystals is ferroelectric.", "1/ε of rutile, anatase, SnO₂ and GeO₂ at room temperature, in r²SCAN+rVV10, PBEsol and the LDA: 7 values are off by a mean 27%, 31% and 21%, or with signs −23%, −31% and −19% (mark 20%). That misses.", "1/ε of rutile, titanates and BaZrO₃ under 50 K, in r²SCAN+rVV10, PBEsol and the LDA: 6 values are off by a mean 32%, 49% and 31%, or with signs −27%, −49% and −2.7% (mark 20%). That misses.", "1/ε between undoped oxides or their axes, in r²SCAN+rVV10, PBEsol and the LDA: 20 changes are off by 23%, 24% and 26% of their mean size (mark 50%); the sign is right in 20, 20 and 20 of 20 (mark 80%). That passes. Scored again afterwards, with each polar cell's own permittivity: 20 changes are off by 24%, 26% and 26% of their mean size; the sign is right in 20, 19 and 20 of 20.", "Anatase's soft mode under strain, with no measurement on strained rutile, in r²SCAN+rVV10, PBEsol and the LDA: 3 changes are off by 113%, 121% and 62% of their mean size (mark 50%); the sign is right in 3, 3 and 3 of 3 (mark 100%). That misses.", "SrTiO₃'s permittivity between ±1 MV/cm at room temperature, from a fit that is probably extrapolated, and which of two directions in rutile a field lowers more, in r²SCAN+rVV10, PBEsol and the LDA: 1 value is off by 39%, 54% and 17%, or with signs 39%, 54% and 17% (mark 30%); the sign is right in 1, 1 and 1 of 1 (mark 100%). That misses.", "Undoped oxides' soft modes at room temperature, in r²SCAN+rVV10, PBEsol and the LDA: 11 values are off by a mean 17%, 27% and 15%, or with signs −14%, −27% and −9% (mark 15%). That misses.", "Lattice constants from rutile to RuO₂, IrO₂ and SnO₂, in r²SCAN+rVV10, PBEsol and the LDA: 6 changes are off by 10%, 17% and 16% of their mean size (mark 20%); the sign is right in 6, 6 and 6 of 6 (mark 100%). That passes.", "Undoped oxides' lattice constants at room temperature, in r²SCAN+rVV10, PBEsol and the LDA: 12 values are off by a mean 0.2%, 0.3% and 1.2%, or with signs −0.2%, −0.3% and −1.2% (mark 0.5%). That passes.", "Undoped oxides' optical permittivity, which for the first method is PBEsol's on its structure, in r²SCAN+rVV10, PBEsol and the LDA: 7 values are off by a mean 15%, 16% and 15%, or with signs 15%, 16% and 15% (mark 10%). That misses.", "Undoped oxides' gaps, mostly optical ones, in HSE06, the dielectric-dependent hybrid, r²SCAN+rVV10, PBEsol and the LDA: 18 values are off by a mean 8%, 6%, 29%, 42% and 40%, or with signs −2.6%, 3.0%, −29%, −42% and −40% (mark 10%); 11 changes are off by 38%, 20%, 38%, 48% and 43% of their mean size (mark 50%); the sign is right in 10, 11, 10, 9 and 10 of 11 (mark 80%). That passes.", "Undoped rutile TiO₂ is much too soft here. Its permittivity in r²SCAN+rVV10 is about 270 along a and 440 along c, against a measured 90 and 167 at room temperature, and 115 and 251 at 4 K (Samara and Peercy). So it probably turns polar too readily with strain or dopants. In PBEsol even the stress-free crystal distorts, by its vibration at (½, ½, ¼), which the real one doesn't.", "A ferroelectric cell's permittivity is that of one frozen domain. So a dopant or strain that makes it more polar can lower it here, and yet raise it at room temperature, by bringing the Curie point nearer. No such permittivity has a check against measurements.", "A finer k-mesh moved a soft mode's force constant by up to 0.1 eV/Å² in rutile, anatase and SrTiO₃, which is about 3% of a permittivity of 100, and 30% of one of 1,000. Equivalent axes can differ by as much. Four cases were repeated whole on finer meshes, which moved their gaps by under 1%.", "In the first 63 repeats in Quantum ESPRESSO, with other potentials, PBEsol's 1/ε differed by a median 3%. Soft crystals differed more: KTaO₃'s permittivity was about 330 here and 2,500 there, and BaO's 109 and 75.", "The learned potential slightly favours polar forms. Of the first 135 cells that were searched again from another seed, two ended lower, by 1 and 4 meV per formula unit. "], "static_permittivity_normal_to_the_film": {"r²SCAN+rVV10": 247, "PBEsol": 388, "LDA": 206}, "static_permittivity_along_a_b_c": {"r²SCAN+rVV10": [159, 159, 247], "PBEsol": [203, 203, 388], "LDA": [143, 143, 206]}, "mean_static_permittivity": {"r²SCAN+rVV10": 188, "PBEsol": 265, "LDA": 164}, "optical_permittivity_along_a_b_c": {"PBEsol on the r²SCAN+rVV10 structure": [7.66, 7.66, 8.67], "PBEsol": [7.63, 7.63, 8.66], "LDA": [7.7, 7.7, 8.69]}, "normal to the film": {"static_permittivity's_numerical_range": {"r²SCAN+rVV10": [237, 259], "PBEsol": [362, 419], "LDA": [199, 214]}, "permittivity_between_fields_of_±1_MV_per_cm": {"r²SCAN+rVV10": 221, "PBEsol": 294, "LDA": 190}, "polarisation_gained_in_each_field_uC_per_cm2": {"r²SCAN+rVV10": [19.52, 19.52], "PBEsol": [25.97, 25.97], "LDA": [16.75, 16.75]}, "energy_stored_in_each_field_J_per_cm3": {"r²SCAN+rVV10": [9.28, 9.28], "PBEsol": [11.37, 11.37], "LDA": [7.96, 7.96]}}, "soft_mode_along_a_b_c_per_cm": {"r²SCAN+rVV10": [146, 146, 142], "PBEsol": [128, 128, 113], "LDA": [151, 151, 159]}, "its_share_of_the_ions'_permittivity": {"r²SCAN+rVV10": [0.96, 0.96, 1.0], "PBEsol": [0.96, 0.96, 1.0], "LDA": [0.94, 0.94, 1.0]}, "the_cell's_lowest_and_highest_optical_vibration_per_cm": {"PBEsol": [49, 846]}, "gap_eV": {"r²SCAN+rVV10": 2.25, "PBEsol": 1.87, "LDA": 1.86, "HSE06": 3.48, "dielectric-dependent hybrid": 3.04}, "dielectric-dependent_hybrid's_share_of_exact_exchange": 0.125, "space_group": {"r²SCAN+rVV10": "P4_2/mnm", "PBEsol": "P4_2/mnm", "LDA": "P4_2/mnm"}, "a_b_c_A": {"r²SCAN+rVV10": [4.466, 4.466, 3.006], "PBEsol": [4.466, 4.466, 2.998], "LDA": [4.43, 4.43, 2.977]}, "angles_deg": {"r²SCAN+rVV10": [90.0, 90.0, 90.0], "PBEsol": [90.0, 90.0, 90.0], "LDA": [90.0, 90.0, 90.0]}, "volume_per_formula_unit_A3": {"r²SCAN+rVV10": 29.97, "PBEsol": 29.9, "LDA": 29.21}, "mean_polar_shift_of_Ti_along_a_b_c_A": {"r²SCAN+rVV10": [0.0, 0.0, 0.0], "PBEsol": [0.0, 0.0, 0.0], "LDA": [0.0, 0.0, 0.0]}, "as_a_film": {"normal_along_a_b_c": [0.0, 0.0, 1.0], "electrode's_a_A": {"r²SCAN+rVV10": [4.466], "PBEsol": [4.466], "LDA": [4.43]}, "strain_of_a_that_sets_the_plane_percent": {"r²SCAN+rVV10": [-2.57], "PBEsol": [-2.77], "LDA": [-2.67]}, "mean_stress_in_the_plane_GPa": {"r²SCAN+rVV10": -11.0, "PBEsol": -11.0, "LDA": -11.5}, "energy_over_the_stress-free_cell_meV_per_formula_unit": {"r²SCAN+rVV10": 52.5, "PBEsol": 56.3, "LDA": 55.6}}, "what_explains_them_in_r²SCAN+rVV10": {"by_element": {"Ti": {"mean_bond_A": 1.938, "shortest_bond_A": 1.92, "coordination": 6.0, "largest_shift_A": 0.0, "mean_PBEsol_born_charge_along_a_b_c_e": [6.56, 6.56, 7.5]}, "O": {"largest_shift_A": 0.01, "mean_PBEsol_born_charge_along_a_b_c_e": [-3.28, -3.28, -3.75]}}, "framework's_bonds": {"ideal": 48, "lost": 0, "new": 0}, "valence_edge": {"over_the_mean_potential_at_the_oxygen_cores_eV": 122.85, "elements'_shares": {"O": 1.0}}, "conduction_edge": {"over_the_mean_potential_at_the_oxygen_cores_eV": 125.1, "elements'_shares": {"Ti": 0.97}}}, "changes": {"from": "rutile TiO₂, as a (001) film at 0% biaxial strain", "1000 over the static permittivity normal to the film": {"r²SCAN+rVV10": 1.7, "PBEsol": 1.5, "LDA": 1.9, "methods_agree_on_the_sign": "yes"}, "1000 over the mean static permittivity": {"r²SCAN+rVV10": 2.2, "PBEsol": 1.8, "LDA": 2.0, "methods_agree_on_the_sign": "yes"}, "the permittivity between fields of ±1 MV/cm normal to the film": {"r²SCAN+rVV10": -83.0, "PBEsol": -121.0, "LDA": -82.0, "methods_agree_on_the_sign": "yes"}, "the gap, in eV": {"r²SCAN+rVV10": 0.04, "PBEsol": 0.0, "LDA": 0.02, "HSE06": 0.08, "dielectric-dependent hybrid": 0.04, "methods_agree_on_the_sign": "too close to tell"}}, "r²SCAN+rVV10_structure": {"cell_A": [[4.466, 4.466, 0.0], [4.466, -4.466, 0.0], [-4.466, 0.0, -6.011]], "fractional_positions": {"Ti": "0.3750 0.8750 0.7500; 0.1250 0.6250 0.2500; 0.8750 0.3750 0.7500; 0.2500 0.2500 0.5000; 0.6250 0.1250 0.2500; 0.0000 0.0000 0.0000; 0.7500 0.7500 0.5000; 0.5000 0.5000 0.0000", "O": "0.3750 0.1789 0.7500; 0.3750 0.5711 0.7500; 0.0539 0.7500 0.5000; 0.4461 0.7500 0.5000; 0.1250 0.3211 0.2500; 0.1250 0.9289 0.2500; 0.1961 0.5000 0.0000; 0.8750 0.0711 0.7500; 0.8750 0.6789 0.7500; 0.5539 0.2500 0.5000; 0.9461 0.2500 0.5000; 0.6250 0.4289 0.2500; 0.3039 0.0000 0.0000; 0.6961 0.0000 0.0000; 0.6250 0.8211 0.2500; 0.8039 0.5000 0.0000"}}, "run_times": ["a search with the learned potential PET-MAD, 3 runs (12 to 24 atoms): 31 to 63 s each on 16 vCPUs (AMD EPYC, Intel Xeon).", "PBEsol relaxation in VASP, 7 runs (12 to 24 atoms): 118 to 577 s each on 16 vCPUs (AMD EPYC, Intel Xeon).", "PBEsol forces on displaced atoms in VASP, 9 runs (24 atoms): 512 to 931 s each on 16 vCPUs (AMD EPYC, Intel Xeon).", "r²SCAN+rVV10 relaxation in VASP, 3 runs (12 to 24 atoms): 837 to 1,492 s each on 16 vCPUs (AMD EPYC).", "PBEsol permittivity and Born charges by perturbation theory in VASP, 3 runs (24 atoms): 890 to 1,226 s each on 16 vCPUs (AMD EPYC).", "r²SCAN+rVV10 forces on displaced atoms in VASP, 4 runs (24 atoms): 609 to 781 s each on 16 vCPUs (AMD EPYC, Intel Xeon).", "r²SCAN+rVV10 relaxation under constant forces in VASP (24 atoms): 1,013 s on 16 vCPUs (Intel Xeon).", "r²SCAN+rVV10 levels on a fine mesh in VASP (24 atoms): 336 s on 16 vCPUs (Intel Xeon).", "PBEsol relaxation under constant forces in VASP (24 atoms): 501 s on 16 vCPUs (AMD EPYC).", "PBEsol levels on a fine mesh in VASP, 3 runs (24 atoms): 173 to 295 s each on 16 vCPUs (AMD EPYC, Intel Xeon).", "LDA relaxation in VASP, 3 runs (12 to 24 atoms): 293 to 877 s each on 16 vCPUs (AMD EPYC).", "LDA forces on displaced atoms in VASP, 2 runs (24 atoms): 286 to 304 s each on 16 vCPUs (Intel Xeon).", "LDA permittivity and Born charges by perturbation theory in VASP (24 atoms): 1,022 s on 16 vCPUs (AMD EPYC).", "LDA relaxation under constant forces in VASP (24 atoms): 289 s on 16 vCPUs (AMD EPYC).", "LDA levels on a fine mesh in VASP (24 atoms): 206 s on 16 vCPUs (AMD EPYC).", "HSE06 single point in VASP, 2 runs (24 atoms): 494 to 667 s each on 32 vCPUs (AMD EPYC).", "dielectric-dependent hybrid single point in VASP (24 atoms): 800 s on 32 vCPUs (AMD EPYC)."]}